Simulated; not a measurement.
{"property": "formation energy and charge levels of a defect in a 2D semiconductor or insulator", "host": "monolayer SnS₂ (1T)", "formula": "SnS2", "defect": "an interstitial of Co inside the layer", "symbol": "Co_i", "series": ["Interstitials in monolayer SnS₂, with what is put in changing", "Monolayers with Co as an interstitial, with the host changing"], "method": "Plane-wave PAW DFT in our DFT code, on a free-standing monolayer that repeats only in its plane, with no symmetry and no vibrations. r²SCAN+rVV10 made 88 rough relaxations in a cell of 36 sites at one k-point, from different sites, remade bonds, random moves and net spins, and from the lowest neutral shapes among 120 relaxations in the learned potential PET-MAD and in another. r²SCAN+rVV10 relaxed the lowest few at each charge in the main cell of 108 sites at Γ, and HSE06, which has no dispersion here, relaxed the lowest few of those, and each charge's shape at the next. r²SCAN+rVV10 also tried HSE06's lowest. rev-vdW-DF2 relaxed only r²SCAN+rVV10's lowest, or failing that HSE06's. Each of these three functionals has its own lattice, which is held. Forces were brought under 0.025 eV/Å. The charges from −2 to +2 were tried. The screened hybrid is a single point on HSE06's structure. It is r²SCAN with a share of exact exchange that follows the sheet's calculated screening, from 13% at short range to 100% at long range. Spin–orbit coupling is only in the values that name it, which are single points with any moment along the normal. Each listed charge's lowest state in the main cell was tested by our DFT code's search for lower electronic states. A charged cell is corrected to a lone defect by our own form of the dielectric-slab correction (after Komsa and others, Phys. Rev. X 4, 031044), with r²SCAN+rVV10's static polarisabilities and the far atoms' potentials. The large cell has 192 sites.", "lab_check_and_known_error": "This kind missed its lab check for levels, sites and ionisation energies, and passed it for the type of doping. The levels were measured by tunnelling in Mo and W dichalcogenides on substrates, while these sheets are free, and are themselves uncertain by 0.1 to 0.35 eV. With spin–orbit shifts added, HSE06's one-electron levels missed 21 measured depths by 0.30 eV on average (14% of the gap, against a mark of 10%), mostly by being shallower, and ordered 87% of clearly different pairs rightly. Its charge transition levels missed 12 by 0.29 eV (15%), the screened hybrid's by 0.27 (14%), and both ordered only 55% rightly. HSE06 had the measured type of doping in 24 of 26 cases, and the site, shape or spin in 10 of 14, some of them measured on thicker crystals, and two hosts' ionisation energies missed by 3% on average. Before doubtful measurements were set aside those were 25 of 29, 10 of 15 and, for three hosts, 6%. No formation energy was checked against a measurement. In r²SCAN+rVV10, and mostly in Mo and W dichalcogenides, a cell about twice as large moved formation energies and levels by 0.02 eV on average (under 1% of the mean energy or gap), though a shallow carrier's can move by 0.2. In that functional VASP repeated 49 formation energies to 0.02 eV on average (0.7% of their mean size), and 99 levels to under 0.01 eV (0.3% of the gap). In 59 cases from across this kind, a search with three times the starts found an HSE06 state that was over 0.1 eV lower (4% of a typical gap) at 10 of 195 charges, by up to 0.85 eV, though at none in a Mo or W dichalcogenide.", "definitions": "A defect counts as named while its guests stay near their sites and no other atom leaves its own by most of a bond. Other defects of the same atoms, such as swaps, weren't searched in full. Charge transition levels are thermodynamic, between the lowest shapes and spins found at each charge, and include the weakly screened energy of charging a sheet in vacuum. Of the band gaps, only the screened hybrid's and G₀W₀'s have that energy too, so a level just beyond another method's edge (a negative depth) can be inside a free sheet's gap. The screened hybrid's depths can be a few tenths of an eV too large, as its gap is mostly wider than G₀W₀'s and lacks spin–orbit coupling. A substrate or a dielectric would narrow the gap, and make donors and acceptors shallower. A carrier spreads over the cell if its mean weight on the outer half of the atoms is over 60% of that on all. A charge that is only such a carrier isn't counted, and a method that doesn't hold a charge has no value for its levels. A defect that is positive at mid-gap acts as a donor, and one that is negative as an acceptor, while a neutral one may still be a deep trap. There two charges are given where a level lies within 0.1 eV, and a neutral defect's spread carrier counts as given up. The screening length is 2π times the in-plane polarisability. One-electron levels are Kohn–Sham eigenvalues above that method's valence band, aligned by the far atoms with no charge correction. They're among the ten bands on either side of the last filled one, less those that spread over the cell. Without spin or spin–orbit coupling each holds two electrons. HSE06's solid reservoirs have r²SCAN+rVV10's cells, which are scaled to its own minimum unless they hold layers, chains or molecules. In a limit that is rich in one of the host's elements, the monolayer sets the other's, and no further compound is considered. A method in which the monolayer is unstable against its elements has no such limits. Heights count from the bent sheet, and nearest atoms are in Å from the defect's middle, with z along the normal. Moments are Hirshfeld's. A small v is a vacancy.", "notes": ["The functionals differ over magnetic metals, and HSE06 suits them least, so formation energies from metallic Co are less sure, though the levels don't rest on that. In HSE06, r²SCAN+rVV10 and rev-vdW-DF2 that metal has 2.0, 1.7 and 1.6 μB, and a cohesion of 3.2, 4.9 and 5.2 eV an atom.", "In HSE06 and r²SCAN+rVV10 neutral Co_i is metastable, since the same atoms are lower as another defect, which is described at the end. No barrier between them was calculated, and no other neutral value is of that form.", "Co_i(-1) is counted, in r²SCAN+rVV10 and the runs that start from it, with a net spin of 0 μB and another shape. There: One Co lies 0.56 Å from the sheet's middle plane, in line with a site of S on the sheet's far side along the normal, with 4 S at 2.33 and 2.35 (×3) Å and 3 Sn at 2.40 Å. The sheet bends by 0.2 Å across the cell.", "At the charge +1 the atoms ended in HSE06 as another defect than when neutral, or didn't settle, so the levels and the stable charges leave it out.", "At the charge -2, r²SCAN+rVV10 didn't hold a further electron at the defect.", "This interstitial is highly metastable, and pushes one of the host's atoms off its site at only some charges. Each form is the lowest that stayed inside the sheet, so its levels and its stable and mid-gap charges may join different centres, and depend on which forms count."], "host_values": {"lattice_constants_Å": {"HSE06": [3.66], "r²SCAN+rVV10": [3.655], "rev-vdW-DF2": [3.683]}, "bonds_in_HSE06_Å": {"Sn–S": [2.56]}, "band_gap_eV": {"HSE06": 2.52, "screened hybrid": 3.58, "r²SCAN+rVV10": 1.95, "rev-vdW-DF2": 1.48, "r²SCAN+rVV10 with spin–orbit coupling": 1.96, "G₀W₀ from r²SCAN, on HSE06's structure": 3.38}, "valence_band_from_the_vacuum_eV": {"HSE06": -7.44, "screened hybrid": -8.03, "r²SCAN+rVV10": -7.11, "rev-vdW-DF2": -6.95, "r²SCAN+rVV10 with spin–orbit coupling": -7.11}, "static_screening_length_in_r²SCAN+rVV10_Å": 46.2, "carriers_trapped_by_the_perfect_sheet": {"about": "In the same cells and methods, the sheet with no defect was searched for a pair of holes or of electrons that traps itself, from joined atoms and broken bonds, and in HSE06 for a single carrier, from a few distortions. A positive depth means that they are lower trapped than in the band, and a negative one that the state is metastable. No barrier to trapping was calculated, and none of this was checked against a measurement.", "states": [{"carriers": "two holes", "structure_in_HSE06": "Of the host's atoms, these have drawn together: S–S from 3.66 to 2.11 Å. Of the host's atoms, these have drawn apart: S–Sn from 2.56 to 3.73 Å and S–Sn from 2.56 to 3.74 Å. The sheet bends by 0.2 Å across the cell.", "transition": "(+2/0)", "above_the_valence_band_eV": {"HSE06": 0.08, "screened hybrid": 0.51, "r²SCAN+rVV10": -0.37}}]}, "formation_energy_eV_per_formula_unit": {"HSE06": -1.36, "r²SCAN+rVV10": -1.38, "rev-vdW-DF2": -1.11}}, "formation_energy_when_neutral_eV": {"caution": "Some of these results are doubtful; see the notes after them.", "from hcp Co": {"HSE06": 1.24, "r²SCAN+rVV10": 1.61, "rev-vdW-DF2": 1.39, "r²SCAN+rVV10 in the large cell": 1.62}, "notes_on_the_results": {"caution": ["At the charge 0 the same atoms were 1.5 eV lower as another defect, in HSE06, which isn't counted."]}}, "energy_released_as_the_free_neutral_atom_joins_the_sheet_eV": {"HSE06": 2.0, "r²SCAN+rVV10": 3.28, "rev-vdW-DF2": 3.78, "r²SCAN+rVV10 in the large cell": 3.28}, "charge_with_the_Fermi_level_at_mid_gap": {}, "charges_stable_within_the_gap": {"HSE06": [2, 0], "screened hybrid": [2, 0, -1]}, "charge_transition_levels": [{"transition": "(+2/0)", "caution": "Some of these results are doubtful; see the notes after them.", "from_the_vacuum_eV": {"HSE06": -6.17, "screened hybrid": -6.34, "r²SCAN+rVV10": -6.5, "rev-vdW-DF2": -6.71, "r²SCAN+rVV10 with spin–orbit coupling": -6.5, "r²SCAN+rVV10 in the large cell": -6.51}, "above_the_valence_band_eV": {"HSE06": 1.27, "screened hybrid": 1.68, "r²SCAN+rVV10": 0.61, "rev-vdW-DF2": 0.24, "r²SCAN+rVV10 with spin–orbit coupling": 0.61, "r²SCAN+rVV10 in the large cell": 0.6}, "below_the_conduction_band_eV": {"HSE06": 1.25, "screened hybrid": 1.9, "r²SCAN+rVV10": 1.34, "rev-vdW-DF2": 1.25, "r²SCAN+rVV10 with spin–orbit coupling": 1.35, "r²SCAN+rVV10 in the large cell": 1.35}, "notes_on_the_results": {"caution": ["At the charge +2 the same atoms were 0.3 eV lower as another defect, in HSE06, which isn't counted. At the charge 0 the same atoms were 1.5 eV lower as another defect, in HSE06, which isn't counted. The charge +1 is left out, and may be lower than both at this level, which therefore doesn't show a negative U."]}}, {"transition": "(0/-1)", "caution": "Some of these results are doubtful; see the notes after them.", "from_the_vacuum_eV": {"HSE06": -4.75, "screened hybrid": -4.73, "r²SCAN+rVV10": -4.99, "rev-vdW-DF2": -5.48, "r²SCAN+rVV10 with spin–orbit coupling": -4.99, "r²SCAN+rVV10 in the large cell": -4.98}, "above_the_valence_band_eV": {"HSE06": 2.69, "screened hybrid": 3.29, "r²SCAN+rVV10": 2.12, "rev-vdW-DF2": 1.46, "r²SCAN+rVV10 with spin–orbit coupling": 2.12, "r²SCAN+rVV10 in the large cell": 2.13}, "below_the_conduction_band_eV": {"HSE06": -0.17, "screened hybrid": 0.29, "r²SCAN+rVV10": -0.17, "rev-vdW-DF2": 0.02, "r²SCAN+rVV10 with spin–orbit coupling": -0.16, "r²SCAN+rVV10 in the large cell": -0.18}, "notes_on_the_results": {"caution": ["At the charge -1, r²SCAN+rVV10 has another shape or spin than HSE06, and rev-vdW-DF2 starts from that. At the charge 0 the same atoms were 1.5 eV lower as another defect, in HSE06, which isn't counted."]}}], "agreement_of_the_methods": "HSE06, r²SCAN+rVV10 and rev-vdW-DF2 agree on the sign of the formation energy from the elements, and span 0.37 eV, or 23% of the largest. From the vacuum, the 4 functionals' (+2/0) levels span 0.54 eV, or 21% of HSE06's gap. From the vacuum, the 4 functionals' (0/-1) levels span 0.75 eV, or 30% of HSE06's gap.", "states": [{"charge": 2, "method": "HSE06", "net_spin_μB": 3, "structure": "One Sn lies 1.37 Å along the normal and 0.50 Å sideways from a site of Sn, with 4 S at 2.36 (×2), 2.41 and 2.55 Å and 1 Co at 2.88 Å. From it, that site's other neighbours are 2 S at 4.19 Å. One Co lies 1.18 Å along the normal and 0.58 Å sideways from a site of Sn, with 4 S at 2.25 (×2), 2.38 and 2.51 Å and 1 Sn at 2.88 Å. The sheet bends by 0.4 Å across the cell.", "largest_moments_μB": ["Co 2.56", "S 0.10", "S 0.07", "S 0.07", "S 0.05"], "Bader_charges_e": ["Sn +1.58", "Co +0.97"], "one_electron_levels_in_the_gap_eV": {"HSE06": ["2.32: up, empty, 63% on S, 36% on Sn", "2.31: down, empty, 61% on S, 35% on Sn"], "r²SCAN+rVV10 with spin–orbit coupling": ["0.07 (×2): filled", "1.28: empty", "1.56: empty", "1.74: empty", "1.79: empty", "1.95: empty"]}, "charge_correction_eV": 2.47, "nearest_atoms": ["Sn 0.00 -0.53 1.45", "Co 0.00 0.56 -1.21", "S 0.00 -1.78 -0.77", "S 0.00 1.83 0.96", "S -2.12 1.07 -1.79", "S 2.12 1.07 -1.79", "S -2.19 -1.20 2.00", "S 2.19 -1.20 2.00", "Sn 1.99 3.17 -0.41", "Sn -1.99 3.17 -0.41", "Sn -1.94 -3.25 0.38", "Sn 1.94 -3.25 0.38", "S 0.00 4.13 -1.69", "S 0.00 -4.23 1.72", "Sn 3.79 0.02 -0.10", "Sn -3.79 0.02 -0.10"]}, {"charge": 0, "method": "HSE06", "net_spin_μB": 1, "structure": "One Co lies 0.93 Å from the sheet's middle plane, in line with a site of S on the sheet's far side along the normal, with 4 S at 2.23, 2.40 (×2) and 2.47 Å and 3 Sn at 2.44 (×2) and 2.78 Å.", "largest_moments_μB": ["Co 1.66", "Sn -0.12", "Sn -0.12", "S -0.11", "S -0.05"], "Bader_charges_e": ["Co +0.47"], "one_electron_levels_in_the_gap_eV": {"HSE06": ["0.13 (×2): up, filled, 82% on S, 12% on Co, 6% on Sn", "0.24: up, filled, 80% on S, 12% on Co, 8% on Sn", "0.50: up, filled, 79% on S, 15% on Co, 6% on Sn", "0.18: down, filled, 70% on S, 24% on Co, 6% on Sn", "0.30: down, filled, 65% on S, 29% on Co, 6% on Sn", "0.98: down, filled, 55% on S, 29% on Co, 16% on Sn", "1.21: down, filled, 61% on S, 23% on Co, 17% on Sn"], "r²SCAN+rVV10 with spin–orbit coupling": ["0.26: filled", "0.30: filled", "0.43: filled", "0.48: filled", "0.57: filled", "0.61: filled", "0.79: filled", "0.87: filled", "1.26: filled"]}, "nearest_atoms": ["Co 0.00 0.00 0.94", "S 0.00 -2.09 1.71", "S -1.72 1.56 1.54", "S 1.72 1.56 1.54", "Sn -1.99 -0.90 -0.15", "Sn 1.99 -0.90 -0.16", "S 0.00 0.44 -1.49", "Sn 0.00 2.58 -0.10"]}, {"charge": -1, "method": "HSE06", "net_spin_μB": 2, "structure": "One Co lies 1.03 Å from the sheet's middle plane, in a hollow, with 4 S at 2.25, 2.39, 2.49 and 2.58 Å and 3 Sn at 2.48, 2.50 and 2.80 Å. Of the host's atoms, these have drawn apart: S–Sn from 2.56 to 3.16 Å and S–Sn from 2.56 to 3.22 Å.", "largest_moments_μB": ["Co 1.87", "Sn -0.07"], "Bader_charges_e": ["Co +0.53"], "one_electron_levels_in_the_gap_eV": {"HSE06": ["0.11 (×2): up, filled, 84% on S, 8% on Co, 6% on Sn", "0.23: up, filled, 86% on S, 8% on Co, 7% on Sn", "0.26: up, filled, 81% on S, 12% on Co, 7% on Sn", "0.56: up, filled, 78% on S, 16% on Co, 6% on Sn", "2.08: up, filled, 61% on S, 31% on Sn, 8% on Co", "0.35: down, filled, 58% on S, 37% on Co, 6% on Sn", "0.44: down, filled, 61% on S, 33% on Co, 6% on Sn", "1.14: down, filled, 55% on S, 26% on Co, 19% on Sn", "1.35: down, filled, 57% on S, 27% on Co, 15% on Sn"], "r²SCAN+rVV10 with spin–orbit coupling": ["0.24 (×2): filled", "1.05 (×4): filled", "1.14 (×4): filled", "1.17 (×2): filled"]}, "charge_correction_eV": 0.58, "nearest_atoms": ["Co 0.00 0.00 1.06", "S 0.34 -2.10 1.78", "S -1.62 1.67 1.61", "Sn 2.02 -0.84 -0.11", "S 1.87 1.56 1.58", "Sn -1.98 -0.93 -0.13", "S 0.22 0.49 -1.46", "Sn 0.12 2.57 -0.04"], "next_states_found": [{"higher_by_eV": {"HSE06": 0.34}, "net_spin_μB": 0, "structure": "One Co lies 0.53 Å from the sheet's middle plane, in line with a site of S on the sheet's far side along the normal, with 4 S at 2.33 and 2.36 (×3) Å and 3 Sn at 2.39 Å. The sheet bends by 0.2 Å across the cell."}]}], "lowest_neutral_shapes_of_the_search": [{"method": "r²SCAN+rVV10, roughly, in the small cell", "above_the_lowest_eV": 0.0, "net_spin_μB": 1, "structure": "One Co lies 0.86 Å from the sheet's middle plane, in line with a site of S on the sheet's far side along the normal, with 4 S at 2.22, 2.26, 2.47 and 2.52 Å and 3 Sn at 2.38, 2.51 and 2.61 Å. Of the host's atoms, these have drawn apart: S–Sn from 2.57 to 3.11 Å and S–Sn from 2.57 to 3.15 Å."}, {"method": "r²SCAN+rVV10, roughly, in the small cell", "above_the_lowest_eV": 0.25, "net_spin_μB": 1, "structure": "One Co lies 0.41 Å from the sheet's middle plane, in line with a site of S on the sheet's far side along the normal, with 4 S at 2.16, 2.34, 2.37 and 2.52 Å and 3 Sn at 2.38, 2.43 and 2.47 Å. Of the host's atoms, these have drawn apart: S–Sn from 2.57 to 3.11 Å and S–Sn from 2.57 to 3.12 Å."}, {"method": "r²SCAN+rVV10, roughly, in the small cell", "above_the_lowest_eV": 0.5, "net_spin_μB": 3, "structure": "One Co lies 1.23 Å from the sheet's middle plane, with 4 S at 2.15, 2.25, 2.48 and 2.68 Å and 3 Sn at 2.46, 2.72 and 2.89 Å. Of the host's atoms, these have drawn apart: S–Sn from 2.57 to 3.18 Å and S–Sn from 2.57 to 3.23 Å."}], "the_same_neutral_atoms_as_another_defect": {"lower_by_eV": {"HSE06": 1.46, "r²SCAN+rVV10": 0.78}, "method": "HSE06", "net_spin_μB": 3, "structure": "One Sn lies 1.62 Å beyond the sheet's outer plane of atoms, in line with a site of S on the sheet's far side along the normal, with 3 S at 2.58 (×2) and 2.66 Å. One Co lies 0.05 Å along the normal from a site of Sn, with 6 S at 2.48 (×2), 2.52 (×2) and 2.59 (×2) Å."}, "run_times": ["r²SCAN+rVV10 single point in our DFT code (36 atoms): 12 s on 4 vCPUs (AMD EPYC).", "r²SCAN+rVV10 rough relaxations of the search, up to eight in turn, in our DFT code, 22 runs (37 atoms): 98 to 1,705 s each on 4 vCPUs (AMD EPYC, Intel Xeon).", "relaxations with a learned potential, and not DFT (37 atoms): 9 s on one shared H100.", "relaxations with the learned potential PET-MAD, and not DFT (37 atoms): 103 s on 16 vCPUs (AMD EPYC).", "r²SCAN+rVV10 single point in our DFT code, 6 runs (108 to 109 atoms): 35 to 1,442 s each on 16 vCPUs (AMD EPYC, Intel Xeon).", "r²SCAN+rVV10 relaxation in our DFT code, 13 runs (109 atoms): 141 to 854 s each on 16 vCPUs (AMD EPYC, Intel Xeon).", "HSE06 single point in our DFT code (108 atoms): 14 s on one H100.", "HSE06 relaxation in our DFT code, 18 runs (109 atoms): 19 to 67 s each on one H100.", "r²SCAN+rVV10 search for a lower electronic state in our DFT code, 5 runs (109 atoms): 201 to 660 s each on 16 vCPUs (AMD EPYC, Intel Xeon).", "HSE06 search for a lower electronic state in our DFT code, 5 runs (109 atoms): 37 to 75 s each on one H100.", "screened hybrid single point in our DFT code (108 atoms): 28 s on one H200.", "screened hybrid single point with a search for a lower electronic state in our DFT code, 4 runs (109 atoms): 143 to 175 s each on one H100.", "rev-vdW-DF2 single point in our DFT code (108 atoms): 23 s on 16 vCPUs (AMD EPYC).", "rev-vdW-DF2 relaxation with a search for a lower electronic state in our DFT code, 4 runs (109 atoms): 198 to 296 s each on 16 vCPUs (AMD EPYC, AMD EPYC 9755, Intel Xeon).", "r²SCAN+rVV10 spin–orbit single point in our DFT code (108 atoms): 14 s on one H200.", "r²SCAN+rVV10 spin–orbit single point with a search for a lower electronic state in our DFT code, 4 runs (109 atoms): 19 to 57 s each on one H100.", "r²SCAN+rVV10 single point in our DFT code (192 atoms): 12 s on one H100.", "r²SCAN+rVV10 relaxation in our DFT code, 4 runs (193 atoms): 25 to 43 s each on one H100."]}